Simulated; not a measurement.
{"formula": "Ag3AuSeS", "space_group": "I2_13", "property": "point defect", "of": {"defect": "N on S's site"}, "method": {"name": "r²SCAN supercell at one k-point, searched from several starting structures in PBEsol, corrected for its size, and set against HSE06's band edges", "program": "VASP 6.6.1, with our DFT code for the band edges and the permittivity, and pydefect 0.10.1 for the correction", "known_error": "Twenty-four acceptors' levels were 0.26 eV from measured ones on average, and mostly too deep; formation energies were 0.5 eV off for Schottky and Frenkel pairs, nearly all in halides, and a like calculation of neutral oxygen vacancies was 0.8 eV off."}, "notes": ["Charges from +1 to −1 were calculated, in a supercell of 48 atoms whose images lie 9.9 Å apart. There, at one mean-value k-point, away from Γ, VASP relaxed eight defect structures with PBEsol, and then, with r²SCAN, the best at each charge that the defect held. A relaxation stops, often at its first step in the second functional, once it is predicted to gain under 4 meV more in the first or 8 meV in the second, and that gain is counted. One that runs out of steps may have up to 50 meV left. The size correction (after Kumagai and Oba) uses a static permittivity of 21, from our DFT code's perturbation theory with r²SCAN. That functional gives this crystal a direct gap of only 0.49 eV, so the permittivity is a rough one, from a coarse k-mesh that avoids the points of high symmetry.", "Only the nearest neighbours are listed, so longer bonds may be left out.", "The remaining notes are on the crystal's structure and ground state.", "r²SCAN puts Cu's and Ag's filled d levels too high, so such a compound's gap is typically 0.6 to 1.1 eV too narrow, and can close."], "caution": "Some of these results are doubtful; see the notes after them.", "structure": {"cell": {"a": 9.905}, "sites": [["Ag", "12b", 0.3694, 0, 0.25], ["Ag", "12b", 0.8633, 0, 0.25], ["Au", "8a", 0.1245, 0.1245, 0.1245], ["Se", "8a", 0.4808, 0.4808, 0.4808], ["S", "8a", 0.2622, 0.2622, 0.2622]], "relaxed_in": "r²SCAN", "starting_structure": "a calculated one from the Materials Project"}, "values": {"stable_charges": null, "transition_levels": null, "formation_energy_with_fermi_level_at_valence_band_top_eV": null, "formation_energy_with_fermi_level_in_mid_gap_eV": null}, "ground_state": {"method": "r²SCAN", "program": "our DFT code", "energy_above_hull_meV_per_atom": 5, "magnetic_order": "none"}, "notes_on_the_results": {"notes": ["The band edges are HSE06's, by our DFT code, 1.0 eV apart. Aligned by the mean electrostatic potential, HSE06's valence-band top lies 0.42 eV below r²SCAN's, and its conduction-band bottom 0.12 eV above r²SCAN's, whose gap is 0.47 eV with the supercell's settings. These values leave out spin–orbit coupling, which widens the ground state's gap by 0.02 eV. Unless it is said below, a deep level stays put while those edges move, so its depth changes by that edge's shift.", "The defect's levels aren't settled, since at a charge of +1 and −1 the whole cell rearranged. Started from the same rearrangement, the perfect supercell gains nothing that matters in PBEsol, so the rearrangement is the defect's own, and reaches too far for this cell.", "The study goes on without counting those runs of the defect, so none of the numbers below is settled. That leaves no calculated state at a charge of +1, though one there may be stable. It may lie far lower, so any formation energy below may be far too high, and any charge beyond those that were calculated is a guess. As the Fermi level rises through the gap, the defect's charge goes from 0 to −1. (0/−1) lies 0.63 eV above the valence-band top and 0.38 eV below the conduction-band bottom. But one of the defect's orbitals is on the border between those that move with their band edge and those that don't, which leaves its acceptor level (between 0.21 and 0.63 eV above the valence-band top) unsettled.", "At a charge of −1, it has 1 Au at 2.08 Å and 5 Ag at 2.17 to 2.83 Å, where S had 1 Au at 2.36 Å and 6 Ag at 2.67 to 2.81 Å (of which 1 Ag is now 3.21 Å away), and lies 0.5 Å off the site, and 3 Ag atoms have moved 0.8 to 1.0 Å off their sites. At a charge of 0, with one unpaired electron and 46% of the atoms' spin on one N, it has 1 Au at 2.05 Å and 5 Ag at 2.19 to 2.96 Å, where S had 1 Au at 2.36 Å and 6 Ag at 2.67 to 2.81 Å (of which 1 Ag is now 3.19 Å away), and lies 0.5 Å off the site, and 2 Ag atoms have moved 0.8 to 0.9 Å off their sites.", "Formation energy, not settled: 4.49 eV with the Fermi level in mid-gap (4.49 eV at the valence-band top and 4.11 eV at the conduction-band bottom), under the conditions of growth that favour the defect most, with chemical potentials, counted from the elements at 0 K, of −1.03 eV for N and −0.29 eV for S, in equilibrium with N₂ gas at 1000 K and 1 bar, solid AgAuS from our own calculations and solid AgAu (structure by analogy). These energies put the crystal 5 meV per atom above its competing phases of other formulas, which is within the functional's error, so it is taken as level with them, which narrows the chemical potentials' range or fixes them.", "At a charge of −1 the defect can capture a hole from the valence-band top, which frees 0.63 eV. Its luminescence isn't settled, since its level (0/−1) turns on whether one of its orbitals moves with a band edge, which is in doubt, so these numbers are only for information. The atoms then move, by 3.9 amu^½ Å in mass-weighted distance, and give 0.15 eV to phonons, so the emission peaks at 0.48 eV. Of that relaxation, 0.07 eV is the correction for the cell's size, mostly for the ions' polarisation beyond it. The motion and its forces are only those within the cell. They relax too little within the cell for the phonons' energy to be told from noise, but by a classical estimate the band is 0.20 eV wide at half its height at 300 K. As it came, that energy is 14 meV, for a Huang–Rhys factor of 10.7, which is only for information. The two states' parabolas cross 0.40 eV up, which is the classical barrier to capture without light. Any error in HSE06's gap passes into these energies.", "At a charge of +1 and −1 at least one starting structure didn't settle, or rearranged the whole cell, and is left out.", "These further numbers aren't settled. States at a charge of +1 and −1 aren't counted, since the whole cell rearranged. If they are counted, then by r²SCAN's own states, at +1, 0 and −1, (0/−1) lies 0.48 eV above the valence-band top, and the uncounted state at a charge of +1 misses being stable by 0.13 eV. The formation energy in mid-gap is then 4.47 eV, under the conditions of growth that favour the defect most."]}, "run_times": {"this_property": ["Our DFT code, HSE06 single point with band energies (24 atoms, 32 k-points, bands at 1 k-point): 2.5 min on 32 vCPUs (Intel Xeon).", "Our DFT code, r²SCAN single point with band energies (24 atoms, 32 k-points, bands at 4 k-points): 40 s on 4 vCPUs (Intel Xeon).", "Our DFT code, r²SCAN DFPT permittivity and Born charges with their ground state (24 atoms, 3×3×3 k-mesh): 20 min on 16 vCPUs (Intel Xeon).", "Our DFT code, r²SCAN DFPT Γ-point phonons with their ground state (24 atoms, 3×3×3 k-mesh): 68 min on 16 vCPUs (AMD EPYC).", "pydefect, finite-size charge corrections, 11 runs: 2 to 3 s each on 4 vCPUs (AMD EPYC), summing to 23 s.", "Its runs, timed or not, include those on the perfect crystal, and any on an element, but not those behind its hull of competing phases."]}}